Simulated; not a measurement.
{"formula": "InPu2F8", "space_group": "Cm", "property": "Bader charges", "method": {"name": "r²SCAN+U (U = 1 eV on Pu), with Bader's analysis of the density", "program": "our DFT code", "known_error": "In our tests on over 100 crystals, our DFT code's and VASP's mean charges of an element differed by 0.01 e in the median, and by about 0.3 e at most, in perchlorates, where our DFT code's match a calculation with all the electrons."}, "notes": ["A Bader charge is not an oxidation state: in a salt it's usually smaller, and in an alloy it also counts how the atoms share the space.", "Our own script averages the atoms' charges, and gives any maximum of the density on a bond between two like atoms of a non-metal or metalloid to those atoms.", "Electrons between the atoms, as in an electride, count as an atom's unless the density has a maximum there.", "The values leave out spin–orbit coupling.", "The remaining notes are on the crystal's structure and ground state.", "r²SCAN+U can choose the wrong magnetic order, or give one to a crystal that really has none."], "caution": "The crystal's structure or ground state is in some doubt; see the notes after the results.", "structure": {"cell": {"a": 7.145, "b": 11.061, "c": 4.44, "beta": 98.67}, "sites": [["In", "2a", 0, 0, 0], ["Pu", "4b", 0.0122, 0.3246, 0.4373], ["F", "2a", 0.403, 0, 0.1877], ["F", "2a", 0.6151, 0, 0.7027], ["F", "4b", 0.0105, 0.2667, 0.9406], ["F", "4b", 0.2012, 0.1512, 0.5076], ["F", "4b", 0.3196, 0.3536, 0.3557]], "relaxed_in": "r²SCAN+U (U = 1 eV on Pu)", "starting_structure": "a calculated one from the Alexandria database"}, "values": {"mean_charges_e": {"In": 0.97, "Pu": 2.62, "F": -0.78}, "mean_basin_volumes_Å3": {"In": 26.8, "Pu": 16.1, "F": 14.3}}, "ground_state": {"method": "r²SCAN+U", "program": "our DFT code", "energy_above_hull_meV_per_atom": 131, "magnetic_order": "ferromagnetic", "kind_of_order_is_decided_in_this_method": false}, "notes_on_the_results": {"notes": ["The remaining notes are on the crystal's structure and ground state.", "The ground state's moments on plutonium are the spins alone, without the orbital moments that spin–orbit coupling brings. The real moments on plutonium, and their order, may be quite different, or they may vanish.", "The magnetic order is undecided, since the lowest states are too close to rank with confidence.", "The ground state's Fermi level lies less than 0.1 eV above a gap of about 0.9 eV, with 1 electron between them for every 11 atoms, and less than 0.1 eV below a gap of about 0.7 eV, with 1 hole between them for every 11 atoms.", "The crystal comes out as a metal with its U, which suits insulators: a U favours moments, and an order of charges or orbitals that would open a gap can be missed."]}, "run_times": {"this_property": ["Our DFT code, r²SCAN+U single point with Bader charges (11 atoms, 576 k-points, spin-polarised): 74 s on 16 vCPUs (AMD EPYC)."]}}